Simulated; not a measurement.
{"formula": "Zn2SnO4", "space_group": "P4_122", "property": "Seebeck coefficient against doping and temperature", "of": {"carriers": "holes"}, "method": {"name": "Boltzmann equation at a constant relaxation time, on HSE06's bands with spin–orbit coupling, as our own script fitted them to its levels and r²SCAN's", "program": "The DFT code and BoltzTraP2 26.3.1", "known_error": "In our only tests with gaps over 1 eV in r²SCAN, on three oxides and TiCoSb, whose gaps reach 2.2 eV, it fell short of all 14 measured coefficients, typically by a third."}, "notes": ["BoltzTraP2 interpolated the bands from 126 k-points that symmetry leaves distinct, and misses further points near the edges by about 2 meV.", "Each mass is that of one parabolic band with as many holes and the same conductivity or Seebeck coefficient.", "The values without an axis are for grains of all orientations side by side.", "While one sign of carrier conducts, the coefficient depends on how the relaxation time changes with energy, and not on its length. The second set of values has scattering in proportion to the density of states, which in doped crystals missed measurements by more, nearly always falling short, and sometimes had the wrong sign.", "Doping only moves the Fermi level in the static crystal's bands, which is crude at 10²¹ per cm³. Phonon drag and polarons are left out, and whether the crystal can be so doped or so heated isn't calculated.", "The remaining notes are on the crystal's structure and ground state.", "The gap of an oxide of Zn, Cd, In or tetravalent Sn in r²SCAN is often half the real one."], "caution": "Some of these results are doubtful; see the notes after them.", "values": {"net_doping_per_cm3": [1e+18, 1e+19, 1e+20, 1e+21], "seebeck_coefficient_microvolt_per_K": {"300 K": [812, 614, 416, 217], "600 K": [864, 666, 467, 269], "900 K": [892, 694, 495, 297]}, "seebeck_coefficient_with_scattering_by_density_of_states_microvolt_per_K": {"300 K": [785, 587, 390, 200], "600 K": [873, 675, 477, 281], "900 K": [907, 708, 510, 312]}, "seebeck_coefficient_by_axis_microvolt_per_K": {"a": {"300 K": [807, 609, 410, 213], "600 K": [863, 664, 466, 268], "900 K": [892, 693, 495, 296]}, "c": {"300 K": [828, 630, 431, 229], "600 K": [868, 670, 471, 272], "900 K": [894, 696, 497, 298]}}, "conductivity_over_relaxation_time_1e18_per_ohm_m_s": {"300 K": [0.0074, 0.074, 0.73, 7.0], "600 K": [0.0054, 0.054, 0.54, 5.2], "900 K": [0.0045, 0.045, 0.45, 4.4]}, "conductivity_over_relaxation_time_by_axis_1e18_per_ohm_m_s": {"a": {"300 K": [0.0084, 0.084, 0.83, 7.9], "600 K": [0.006, 0.06, 0.6, 5.8], "900 K": [0.005, 0.05, 0.5, 4.9]}, "c": {"300 K": [0.0053, 0.053, 0.53, 5.3], "600 K": [0.0042, 0.042, 0.42, 4.1], "900 K": [0.0036, 0.036, 0.35, 3.5]}}, "fermi_level_below_the_valence_band_top_eV": {"300 K": [-0.19, -0.13, -0.07, 0.0], "600 K": [-0.43, -0.31, -0.19, -0.06], "900 K": [-0.68, -0.5, -0.32, -0.14]}, "conductivity_mass_in_electron_masses": {"300 K": [3.8, 3.8, 3.8, 4.0], "600 K": [5.2, 5.2, 5.2, 5.4], "900 K": [6.2, 6.2, 6.3, 6.4]}, "seebeck_mass_in_electron_masses": {"300 K": [12, 12, 12, 11], "600 K": [8.8, 8.8, 8.8, 8.5], "900 K": [7.3, 7.3, 7.3, 7.1]}, "highest_power_factor_over_relaxation_time_1e10_W_per_m_K2_s": {"300 K": 33, "600 K": 38, "900 K": 39}, "doping_at_that_power_factor_per_cm3": {"300 K": 1e+21, "600 K": 1e+21, "900 K": 1e+21}, "seebeck_coefficient_at_that_power_factor_microvolt_per_K": {"300 K": 217, "600 K": 269, "900 K": 297}, "gap_of_these_bands_eV": 3.25}, "structure": {"cell": {"a": 6.133, "c": 8.616}, "sites": [["Zn", "4a", 0, 0.2248, 0], ["Zn", "4c", 0.2539, 0.2539, 0.375], ["Sn", "4b", 0.5, 0.2339, 0], ["O", "8d", 0.0103, 0.2553, 0.756], ["O", "8d", 0.2574, 0.4775, 0.9901]], "relaxed_in": "r²SCAN", "starting_structure": "a calculated one from the Alexandria database"}, "ground_state": {"method": "r²SCAN", "program": "dft", "energy_above_hull_meV_per_atom": 8, "magnetic_order": "none"}, "notes_on_the_results": {"notes": ["The bands are r²SCAN's, corrected by a fit to HSE06's own levels at 36 k-points. Near the edges the fit misses a point that is left out of it by about 4 meV, on average.", "The bands have a gap of 3.26 eV, against a gap of 2.01 eV in r²SCAN with spin–orbit coupling.", "Within 0.3 eV of their top, the valence bands have maxima at Z (one valley, shared by 3 bands), at a point near k = (0.5, 0.23, 0.33) (8 valleys, with one spin, 0.01 eV lower), at Γ (one valley, 0.01 eV lower), at a point near k = (0.5, 0.23, 0.33) (4 valleys, with one spin, 0.01 eV lower) and further off at other points. Here k is in the reciprocal axes of the conventional cell. Near the valence band's top the fit misses one of HSE06's own levels by 44 meV, so a valley there may be only the fit's, and the holes' masses and coefficients may be well off. Valleys with a barrier of under 15 meV between them count as one. Where the coupling parts the spins, a valley that is named for a point may lie beside it.", "The highest power factor is sought among the dopings of 10¹⁷ to 10²¹ per cm³ that give the coefficient the carriers' own sign, and leave the Fermi level within 0.5 eV of the gap. At 300, 600 and 900 K it is still rising at one of those limits."]}, "run_times": {"this_property": ["r²SCAN+SOC single point with band energies, 7 runs (28 atoms, 36 k-points): from 89 s (bands at 18 k-points) to 3.1 min (bands at 40 k-points) on 16 vCPUs, summing to 14 min.", "Gaussian-process model of a hybrid's correction to the bands, 3 runs: 1 to 2 s each on 4 vCPUs (Intel Xeon), summing to 5 s.", "HSE06+SOC single point with band energies, 5 runs (28 atoms, 18 k-points, bands at 6 k-points, light settings): 4.1 to 11 min each on 32 vCPUs (AMD EPYC), summing to 34 min.", "BoltzTraP2, band interpolation and Boltzmann transport (28 atoms, 36 bands, 126 irreducible k-points): 6 s on 4 vCPUs (Intel Xeon).", "BoltzTraP2, band interpolation and search for valleys (28 atoms, 36 bands, 126 irreducible k-points): 3 s on 4 vCPUs (Intel Xeon).", "Together these used 22 vCPU-hours."]}}